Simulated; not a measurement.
{"formula": "Ba2Sn2Sb2As", "space_group": "C2/m", "property": "relaxed structure and formation energy", "method": {"name": "r²SCAN+rVV10", "program": "dft"}, "notes": ["A learned potential took the relaxation's first steps, and DFT finished it. No distortion of lower symmetry was looked for, except any that an order of spins or orbitals brings, so the crystal may be unstable against one.", "The values with spin–orbit coupling rest on a further run, with no atom moved. All the others leave it out.", "The hull is built from a list of measured and predicted phases of these elements, in the same method. Most of those were relaxed by a learned potential and then loosely by DFT, which in a few left the potential's cell as it was.", "The states at the Fermi level are averaged over about 0.1 eV.", "Our list of phases has no other structure of this formula, so none was compared."], "caution": "Some of these results are doubtful; see the notes after them.", "structure": {"cell": {"a": 13.2, "b": 4.241, "c": 9.568, "beta": 118.53}, "sites": [["Ba", "4i", 0.4537, 0, 0.7112], ["Sn", "4i", 0.2303, 0, 0.1198], ["Sb", "4i", 0.1661, 0, 0.647], ["As", "2a", 0, 0, 0]], "relaxed_in": "r²SCAN+rVV10", "before_relaxation": {"source": "a calculated one from the Alexandria database", "space_group": "C2/m", "cell": {"a": 13.22, "b": 4.579, "c": 9.619, "beta": 122.49}, "sites": [["Ba", "4i", 0.4391, 0, 0.7146], ["Sn", "4i", 0.2394, 0, 0.1115], ["Sb", "4i", 0.1309, 0, 0.63], ["As", "2a", 0, 0, 0]]}}, "values": {"formation_energy_eV_per_atom": -0.735, "energy_above_hull_meV_per_atom": 68, "cohesive_energy_eV_per_atom": 3.6, "band_gap_eV": 0.0, "states_at_fermi_level_per_eV_per_atom": 0.29, "unenhanced_sommerfeld_coefficient_mJ_per_K2_per_mol_of_atoms": 0.69, "density_g_per_cm3": 5.86, "volume_Å3_per_atom": 33.62, "magnetic_order": "none", "formation_energy_with_spin_orbit_eV_per_atom": -0.738, "band_gap_with_spin_orbit_eV": 0.0, "states_at_fermi_level_with_spin_orbit_per_eV_per_atom": 0.29, "dimensions_of_bonding": 3, "is_polar": false, "nearest_neighbours_Å": {"Sn–As": 2.69, "Sn–Sb": 2.9, "Ba–As": 3.3}, "neighbours": {"Ba": "2 As at 3.30 Å, 5 Sb (1 at 3.54, 2 at 3.68 and 2 at 3.79 Å) and 1 Sn at 3.68 Å", "Sn": "1 As at 2.69 Å, 2 Sb at 2.90 Å and 2 Sn at 3.34 Å", "Sb": "2 Sn at 2.90 Å (94° apart) and 5 Ba (1 at 3.54, 2 at 3.68 and 2 at 3.79 Å)", "As": "2 Sn at 2.69 Å (180° apart) and 4 Ba at 3.30 Å [AsSn₂Ba₄ octahedron, angles 80 to 100°]"}, "shortest_distances_of_other_pairs_Å": {"Sb–Sb": 3.92}, "lowest_mixture_of_other_formulas": [{"formula": "Ba2Sb3", "space_group": "P2_1/c", "share_of_atoms": 0.417, "formation_energy_eV_per_atom": -1.057, "structure_is_from": "the Materials Project"}, {"formula": "Ba3Sn2As4", "space_group": "P2_1/c", "share_of_atoms": 0.321, "formation_energy_eV_per_atom": -1.022, "structure_is_from": "the Materials Project"}, {"formula": "Sn", "share_of_atoms": 0.196}, {"formula": "Ba2Sn3Sb6", "space_group": "Pnma", "share_of_atoms": 0.066, "formation_energy_eV_per_atom": -0.525, "structure_is_from": "the Materials Project"}], "energy_above_that_mixture_meV_per_atom": 68}, "notes_on_the_results": {"notes": ["The crystal's relaxation moved far from the starting structure.", "The formation energy is relative to bcc Ba, grey Sn, rhombohedral Sb and grey As.", "No moments survive from a start with parallel spins."], "on_the_method": {"known_error": "On compounds with a large volume per atom in our tests, it missed measured formation enthalpies by 0.06 eV per atom and volumes by 1.7% on average. Its competing phases and elements may have used any of our builds. Put on one zero, their energies agreed within 0.13 meV per atom in nine of ten, but about one magnetic run in fifty ended in another state."}}, "run_times": {"relaxation_and_ground_state": ["The learned potential PET-MAD, first guess at the structure, which DFT may not use (7 atoms): 12 s on 4 vCPUs (AMD EPYC).", "r²SCAN+rVV10 single point, 2 runs (7 atoms): 11 s (144 k-points, light settings) and 13 s (45 k-points, spin-polarised) on 4 vCPUs (AMD EPYC).", "r²SCAN+rVV10 single point, 2 runs (7 atoms): 7 s (144 k-points, spin-polarised, light settings) and 12 s (432 k-points) on 16 vCPUs (AMD EPYC).", "r²SCAN+rVV10 relaxation (7 atoms, 180 k-points, 12 steps): 26 s on 16 vCPUs (AMD EPYC).", "r²SCAN+rVV10 single point with band energies (7 atoms, 200 k-points, bands at 270 k-points): 14 s on 16 vCPUs (AMD EPYC).", "r²SCAN+rVV10 single point with density of states (7 atoms, 108 k-points, 864-point k-mesh for the density of states): 11 s on 16 vCPUs (AMD EPYC).", "r²SCAN+rVV10+SOC single point with density of states (7 atoms, 108 k-points, 864-point k-mesh for the density of states): 39 s on 16 vCPUs (AMD EPYC).", "Together these used 31 vCPU-minutes."]}}